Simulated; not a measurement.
{"formula": "TiV5Sn2", "space_group": "P-4m2", "property": "magnetocrystalline anisotropy and orbital moments", "method": {"name": "r²SCAN with spin–orbit coupling, in the projected form, by second variation, summed by tetrahedra, without the spins' canting", "program": "dft", "known_error": "On 20 ferromagnetic metals in our tests, given their measured structures and orders, it had the measured easy direction for 16 and the anisotropy constant within a factor of two for 10, but another order can reverse its sign. r²SCAN has no unique form for spins that can tilt. On 60 random magnets with small cells, in the DFT code but with smearing, older PAW data and coarser k-meshes, the spin–orbit part in its multicollinear form, which we trust less, differed from the projected form's by a median of 21%, and had the other sign for 6."}, "notes": ["The anisotropy is for 0 K, and includes the dipolar energy. We haven't tested the orbital moments against measurements.", "The remaining notes are on the crystal's structure and ground state.", "r²SCAN can give a metal moments that are too large, or that the real one lacks, and can choose the wrong order.", "r²SCAN's large moments on V made several metals' volumes over 5% too large in our tests."], "caution": "The crystal's structure or ground state is in some doubt; see the notes after the results.", "values": {"anisotropy_constant_MJ_per_m3": 0.17, "anisotropy_energy_meV_per_magnetic_atom": 0.028, "easy_axis": "[−0.18 −0.18 1]", "hard_axis": "[1 −1 0]", "direction_is_clear_of_the_k_point_error": true, "spin_magnetisation_T": 0.08, "orbital_moments_μB": {"spins along [−0.18 −0.18 1]": {"Ti": -0.012, "V1": -0.018, "V2": -0.019}, "spins along [1 1 0.35]": {"Ti": -0.008, "V1": -0.018, "V2": -0.02}}}, "structure": {"cell": {"a": 5.061, "c": 5.077}, "sites": [["Ti", "1a", 0, 0, 0], ["V", "1d", 0, 0, 0.5], ["V", "4k", 0.2472, 0.5, 0.2482], ["Sn", "2g", 0, 0.5, 0.7454]], "relaxed_in": "r²SCAN", "starting_structure": "a calculated one from the Open Quantum Materials Database"}, "ground_state": {"method": "r²SCAN", "program": "dft", "energy_above_hull_meV_per_atom": 67, "magnetic_order": "ferrimagnetic", "kind_of_order_is_decided_in_this_method": false}, "notes_on_the_results": {"notes": ["In the calculated order, spins are opposed in all of the V2–V2 pairs at 2.50 Å and in all at 2.56 Å. An element's sites are numbered as they come in the structure. The real crystal's pattern can be another.", "Spin–orbit coupling is added to the collinear state by second variation. In r²SCAN the spin moments within atomic spheres are Ti −0.43; V1 1.30; V2 1.59 and −1.63 μB. The magnetic atoms are taken to be those of V1 and V2.", "The easiest direction is [−0.18 −0.18 1]. Spins along [1 1 0.35] cost 0.0281 meV per magnetic atom more, and along [1 −1 0], the hardest, 0.0324. The barrier between the first two is K = 0.173 MJ/m³, to within about 0.026 from the k-points and how they are summed. The order has less symmetry than the crystal, and these directions are for one of its domains.", "In meV per magnetic atom, the energy along [1 1 0.35] less that along [−0.18 −0.18 1] is made of +0.0194 from spin–orbit coupling in second variation with smearing, +0.0009 from removing the smearing and +0.0078 from the dipolar fields between the atoms (without a sample's shape). Half the change in each element's spin–orbit energy is Ti −0.0014, V +0.0137, Sn +0.0070. That splits what two elements cause together equally between them, and would add up to the first part if second order were exact.", "Orbital moments are means over a site's atoms, projected on orthogonalised (Löwdin) atomic orbitals, in second variation, and positive where parallel to the atom's spin.", "The anisotropy field 2|K|/M would be 5.7 T and the hardness 6.08, but no field, magnetic hardness or energy product is given as a value where μ₀M is under 0.2 T.", "The dipolar part is summed over the spin density of the run without spin–orbit coupling. It leaves out each atom's field on itself, taking an atom to be all the points that lie nearest to it. With touching spheres as the atoms, it would be +0.0086 meV per magnetic atom, in place of +0.0078.", "In its projected form, r²SCAN sees the spin density only along the direction that is being tested, so a tilt of the spins away from that direction has no exchange field. Symmetry lets the spins cant when they lie along some of these directions. The projected form leaves out the energy of that canting, which can exceed the whole anisotropy, and reverse its sign.", "The finest k-mesh has 3,240 points. The directions' energies are summed on it by tetrahedra, which have no smearing but converge more slowly with the k-mesh. The density, the spin and orbital moments and the elements' shares have a Gaussian smearing of 0.1 eV. The PAW data and the cutoff, of 429 eV, are the defaults of the DFT code.", "The remaining notes are on the crystal's structure and ground state.", "The magnetic order is undecided, since most of the net moment is that of V spins, alone or in chains or layers, on which the other spins' couplings largely cancel, and no order was obtained that differs only in that these alternate.", "In its magnetic order, a distortion strains the crystal by up to 0.9% and shifts atoms by up to 0.06 Å, which is averaged out in the structure that is given."]}, "run_times": {"this_property": ["r²SCAN single point (8 atoms, 405 k-points, spin-polarised): 19 s on 8 vCPUs (Intel Xeon).", "NumPy and SciPy, dipolar sum over the spin density: 2 s on 8 vCPUs (Intel Xeon).", "r²SCAN single point with force-theorem magnetic anisotropy, continued from the converged state (8 atoms, 405 k-points, 3,240-point k-mesh for the non-self-consistent bands, spin-polarised): 4.1 min on 8 vCPUs (Intel Xeon).", "Together these used 36 vCPU-minutes."]}}